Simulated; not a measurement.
{"formula": "LuCoH3", "space_group": "Cmcm", "property": "band gap", "method": {"name": "HSE06, without phonons or spin–orbit coupling", "program": "dft", "known_error": "In our tests on 44 magnetic insulators of 3d metals, HSE06 missed the measured gap, mostly an edge of absorption, by 0.7 eV on average, and was usually too wide."}, "notes": ["Whether the gap is direct is judged in the zone of the magnetic cell, which is twice as large as the crystal's primitive cell and folds its bands.", "HSE06 can open a false gap in a magnetic chalcogenide, pnictide or intermetallic compound of V, Cr, Fe, Co or Ni that is really a metal, or make a real gap far too wide: in one of our tests three times the measured one.", "The remaining notes are on the crystal's structure and ground state.", "r²SCAN can choose the wrong magnetic order, or give one to a crystal that really has none.", "r²SCAN puts the magnetic metals Cr, Fe and Co too low in energy beside many of their compounds, so this crystal's energy above the hull may be too high."], "caution": "The crystal's structure or ground state is in some doubt; see the notes after the results.", "structure": {"cell": {"a": 3.604, "b": 10.802, "c": 4.428}, "sites": [["Lu", "4c", 0, 0.1301, 0.25], ["Co", "4c", 0, 0.4186, 0.25], ["H", "4c", 0, 0.9222, 0.25], ["H", "8f", 0, 0.3149, 0.0012]], "relaxed_in": "r²SCAN", "starting_structure": "a calculated one, made by putting other elements into a structure from the Materials Project or the Crystallography Open Database and relaxing it with the learned potential PET-OMat"}, "values": {"band_gap_eV": 0.53, "gap_type": "indirect", "least_direct_gap_eV": 1.01}, "ground_state": {"method": "r²SCAN", "program": "dft", "energy_above_hull_meV_per_atom": 15, "band_gap_eV": 0.25, "magnetic_order": "antiferromagnetic"}, "notes_on_the_results": {"notes": ["The remaining notes are on the crystal's structure and ground state.", "Calculated moments can open a gap as narrow as this crystal's in one that is really a metal, as r²SCAN's do in TaSe₂, though a real gap may also be wider."]}, "run_times": {"this_property": ["HSE06 single point with band energies (20 atoms, 50 k-points, bands at 7 k-points, spin-polarised): 30 s on 16 vCPUs (AMD EPYC).", "PBEsol+U single point, 2 runs (20 atoms, 18 k-points, spin-polarised): 4 to 9 s each on 4 vCPUs.", "PBEsol+U search for the lowest filling of the orbitals (20 atoms, 18 k-points, spin-polarised, light settings): 27 s on 4 vCPUs (Intel Xeon Platinum 8259CL).", "HSE06 single point with band energies (20 atoms, 50 k-points, bands at 7 k-points, spin-polarised): 5.2 min on 16 vCPUs (Intel Xeon).", "Together these used 94 vCPU-minutes."]}}